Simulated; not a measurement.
{"formula": "Gd2ZrO5", "space_group": "Cmcm", "property": "altermagnetism and spin splitting", "method": {"name": "r²SCAN", "program": "dft", "known_error": "Its classing of a given order agreed with a second analysis for all 137 antiferromagnets in our tests, so it is as sure as the calculated order and structure."}, "notes": ["The remaining notes are on the crystal's structure and ground state.", "The gap in r²SCAN is typically 20 to 30% too narrow, by our tests.", "r²SCAN can choose the wrong magnetic order, or give one to a crystal that really has none."], "caution": "The crystal's structure or ground state is in some doubt; see the notes after the results.", "structure": {"cell": {"a": 4.135, "b": 11.406, "c": 10.972}, "sites": [["Gd", "8f", 0, 0.1397, 0.0674], ["Zr", "4c", 0, 0.8252, 0.25], ["O", "4c", 0, 0.2671, 0.25], ["O", "8f", 0, 0.049, 0.6193], ["O", "8f", 0, 0.2884, 0.5883]], "relaxed_in": "r²SCAN", "starting_structure": "a calculated one, made by putting other elements into a structure from the Materials Project or the Crystallography Open Database and relaxing it with the learned potential PET-OMat"}, "values": {"is_altermagnet": false, "largest_spin_moment_within_a_sphere_μB": 6.83, "best_other_order_less_best_altermagnet_meV_per_magnetic_atom": -3.6}, "ground_state": {"method": "r²SCAN", "program": "dft", "energy_above_hull_meV_per_atom": 54, "magnetic_order": "antiferromagnetic"}, "notes_on_the_results": {"notes": ["In the calculated order, spins are opposed in all of the Gd–Gd pairs at 3.51 Å and in all at 3.58 Å. The real crystal's pattern can be another.", "It isn't an altermagnet, since an inversion takes one spin's atoms to the other's, which makes the two spins' bands the same at every k-point. Of the orders that were searched, the best altermagnet lies 3.6 meV per Gd higher. That compares the best order of each sort on the structure and k-points of the search's rougher runs, and so leaves out what each gains by relaxing.", "The remaining notes are on the crystal's structure and ground state.", "Learned potentials relaxed some other structures of this formula and put them higher, and DFT didn't calculate them, so one may still be lower."]}}